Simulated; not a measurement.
{"material": "amorphous SiO₂/largely crystalline HfO₂ with an oxide layer of 50% Al and 50% Ta, at 10.9×10¹⁴ cations/cm²", "family": "thinner and thicker dipole layers between amorphous silica and largely crystalline hafnia", "design": {"dopant": "Ta", "codopant": "Al", "share": 50, "cations": 12}, "added_cations_1e14_per_cm2": {"Al": 5.44, "Ta": 5.44}, "method": "Learned potentials made this structure. NEP89 quenched the two films, and PET-MAD relaxed them, and then, with every mass set to 25 u, melted the middle of the stack at 5000 K, held it at 3200 K for 4.5 ps, cooled it to 1400 K in 9 ps and then to 100 K, and relaxed it. r²SCAN at 500 eV (PAW, Γ point, dipole correction) then relaxed it for up to 12 steps, towards 0.12 eV/Å. Atoms tagged 0 stayed where the potentials put them, and those tagged 2 moved as one body. The undoped stacks' and crystalline oxides' values were calculated beforehand in the DFT code, with the same PAW files. A threshold shift is the vacuum step of a blank, which is the same stack with a layer of HfO₂, less this stack's. The blank's layer has as many cations as this one. What HSE06 adds to the blank is taken from a blank with eight. No cell was tested for whether bonds still join the silica to the hafnia.", "check_against_measurements": "At this dose the method failed its check. With La, Al and Y, mean shifts from the blank were 0.37 V off, where predicting no shift gives 0.29, though the three came out in the measured order. From the stack with no layer, which wasn't the check's zero, they were 0.20 V off. The measured values were interpolated or scaled from other doses, and the other elements and quantities are unchecked at this one. Measured with Al alone, in other stacks: +40 mV for each 10¹⁴/cm² (Suarez-Segovia et al., IEEE Electron Device Letters), and +0.12 V for 0.56 nm of its oxide (Zheng et al., IEEE Transactions on Electron Devices, 2022). Measured with Ta alone, in other stacks: about +0.1 V from a cap of unknown dose (Sato et al., VLSI Symposium 2008).", "limits": "There is no silicon channel, gate metal or fixed charge, and the layer was put at the interface by hand. The potentials have no explicit long-range electrostatics. PET-MAD's energies favour large dipoles more than r²SCAN's do, so it probably exaggerates differences between layers. The slab's free faces can set its gap. The melt's height is fixed by an assumed volume for each oxide, which the added thickness mostly repeats.", "note": "This is one small glass. Its step scatters from glass to glass by 0.6 to 1.2 V, depending on the layer, so only the mean of many is a prediction. A state's shares are as the DFT code divides it among the atoms, and another division would give other shares.", "zero_of_the_shifts": "The blank only adds HfO₂ to HfO₂, which should shift nothing, yet its vacuum step lies 0.41 ± 0.05 V from that of the stack with no layer, for an unknown cause. So the zero of these shifts is unsure by about that much, and those from the blank were mostly more negative than the measured ones.", "threshold_shift_of_all_cells_V": {"mean": 0.024, "standard_error": 0.073, "cells": 128, "mean_from_the_stack_with_no_layer": 0.434}, "r2SCAN": {"vacuum_step_hafnia_less_silica_eV": -0.368, "slab_gap_eV": 3.087, "highest_filled_state_shares": {"O": 0.94, "Si": 0.01, "Hf": 0.04, "Al": 0.0, "Ta": 0.0}, "lowest_empty_state_shares": {"O": 0.5, "Si": 0.5, "Hf": 0.0, "Al": 0.0, "Ta": 0.0}, "threshold_shift_V": -0.701, "largest_force_left_eV_per_angstrom": 0.309, "dopants": {"Al": {"effective_coordination_number": 3.92, "oxygen_bond_angstrom": 1.766, "share_of_its_oxygens_on_Si": 0.1, "share_of_its_oxygens_on_Hf": 0.48}, "Ta": {"effective_coordination_number": 4.9, "oxygen_bond_angstrom": 1.932, "share_of_its_oxygens_on_Si": 0.21, "share_of_its_oxygens_on_Hf": 0.43}}, "Si_O_Si_bridges": 42, "oxygens_on_one_Si": 11, "O_O_bonds": 0}, "HSE06_on_that_structure": {"vacuum_step_hafnia_less_silica_eV": -0.447, "slab_gap_eV": 4.163}, "structure_from_the_learned_potentials": {"cell_angstrom": [10.5, 10.5, 30.0], "elements": "O O Si O Si O Si O O O O Si O Si O O Si O O O O O O Si O O O O Si O O O Si Si Si O O Si O O Si O Si O O Si Si O O Si O Si Si O Si Si O O O O O O O O O O O Si O O Si Si O O Hf Hf O O O Hf Hf O O O O Hf Hf O Hf O Hf Hf O O O O O O O Hf Hf O O O O O O O O O Hf Hf O O O Hf Hf O O Hf O Hf O O O O Hf O Hf Hf O Hf Hf O O O O O Hf O Hf O O O O O Al Ta Ta Ta O O Al O O O Ta O O O O O Al O O O O Al Ta O Al Al Ta O O O O O O O", "tags": "000011001110110101010000001100001000010110110011101011110100011001001010111221221112122122212111212211112111122112121222212221112221122212121221111111111111111111111111111111111111", "positions_angstrom": [[2.664, 7.051, 7.25], [5.564, 3.476, 7.721], [6.219, 0.589, 6.751], [2.446, 10.055, 8.661], [4.229, 4.179, 11.498], [8.11, 9.429, 11.129], [6.163, 3.412, 6.22], [1.375, 8.033, 5.217], [3.172, 9.456, 13.409], [6.706, 6.401, 9.725], [1.288, 7.656, 14.888], [8.824, 4.387, 7.038], [2.041, 4.28, 17.048], [5.046, 2.913, 14.238], [7.292, 1.156, 7.863], [2.664, 4.473, 11.378], [5.41, 6.345, 5.727], [4.107, 7.055, 9.608], [6.736, 7.254, 5.418], [8.571, 1.313, 10.255], [0.376, 8.959, 7.468], [8.032, 5.595, 7.718], [9.531, 3.603, 8.279], [0.558, 3.048, 8.301], [3.46, 4.846, 8.299], [6.916, 9.828, 6.016], [5.041, 5.596, 11.6], [0.663, 5.477, 10.122], [0.179, 8.973, 5.87], [4.008, 6.889, 5.033], [3.392, 2.081, 8.321], [5.607, 4.732, 5.403], [1.162, 4.153, 10.898], [7.649, 8.38, 6.208], [3.836, 6.4, 8.177], [9.908, 4.815, 5.898], [5.872, 1.86, 5.754], [9.364, 0.022, 11.072], [5.21, 6.528, 7.325], [1.199, 7.968, 9.796], [9.047, 1.803, 17.874], [7.77, 8.082, 7.819], [5.394, 6.781, 10.568], [9.222, 7.084, 9.689], [9.162, 8.438, 5.571], [3.307, 0.58, 7.699], [7.948, 6.791, 8.783], [9.728, 0.373, 12.557], [0.193, 3.723, 12.05], [0.934, 4.253, 5.792], [10.17, 5.986, 16.329], [4.21, 3.451, 8.585], [7.302, 0.923, 9.428], [5.982, 10.122, 12.788], [0.999, 9.32, 8.942], [6.51, 9.562, 11.401], [0.987, 2.714, 5.171], [4.713, 3.409, 10.134], [1.383, 4.032, 7.322], [1.86, 5.415, 5.159], [4.829, 0.07, 7.447], [1.17, 2.965, 9.768], [6.118, 0.166, 10.152], [2.594, 0.757, 6.244], [7.766, 3.491, 6.239], [4.158, 3.568, 15.417], [0.278, 0.039, 5.363], [2.464, 6.873, 5.629], [5.719, 8.191, 11.253], [0.528, 1.597, 7.552], [0.129, 6.948, 10.491], [1.073, 1.298, 6.022], [2.405, 3.403, 21.378], [1.771, 10.352, 17.918], [8.802, 5.276, 20.879], [2.549, 8.761, 24.547], [1.079, 8.764, 23.153], [2.035, 8.469, 20.188], [9.05, 8.772, 22.946], [2.551, 1.759, 24.546], [8.619, 8.833, 20.854], [10.104, 10.37, 21.401], [10.281, 6.835, 21.347], [1.404, 0.012, 24.967], [1.635, 6.98, 17.664], [2.55, 5.257, 24.544], [10.467, 3.51, 23.431], [7.795, 3.371, 20.891], [7.804, 5.263, 24.531], [3.848, 7.01, 24.916], [5.213, 7.012, 23.441], [3.58, 1.848, 20.819], [3.847, 0.01, 24.921], [5.218, 1.756, 19.581], [8.891, 5.134, 13.868], [5.017, 0.034, 21.379], [9.05, 1.762, 22.949], [6.583, 3.294, 14.263], [1.082, 5.26, 23.148], [5.211, 0.011, 23.443], [0.918, 7.015, 19.557], [2.207, 5.492, 20.063], [9.453, 0.632, 18.929], [6.879, 8.752, 19.668], [3.796, 8.765, 22.96], [5.032, 4.158, 18.095], [7.372, 5.256, 19.142], [10.015, 5.462, 19.143], [6.436, 6.104, 15.088], [6.325, 8.763, 23.147], [5.214, 3.51, 23.44], [0.844, 10.271, 19.594], [10.233, 3.721, 21.274], [6.328, 1.76, 23.154], [9.287, 1.228, 16.422], [10.469, 7.012, 23.429], [6.165, 6.954, 19.402], [9.1, 7.015, 24.899], [6.657, 0.009, 24.965], [7.802, 8.763, 24.532], [9.053, 5.264, 22.946], [6.404, 0.146, 19.112], [1.403, 3.512, 24.967], [9.099, 0.014, 24.909], [3.8, 1.758, 22.96], [9.843, 3.16, 18.302], [1.05, 3.638, 19.61], [9.998, 8.583, 19.405], [7.805, 1.76, 24.536], [10.465, 0.014, 23.433], [3.848, 3.507, 24.916], [3.852, 9.037, 20.744], [9.189, 1.732, 20.823], [6.328, 5.263, 23.146], [6.658, 3.515, 24.962], [1.406, 7.009, 24.962], [7.103, 9.929, 17.334], [9.098, 3.513, 24.902], [10.14, 6.804, 14.013], [3.799, 5.258, 22.96], [6.314, 3.417, 19.508], [1.081, 1.763, 23.151], [6.659, 7.013, 24.96], [7.686, 0.282, 20.743], [4.781, 1.294, 14.447], [0.656, 1.769, 20.153], [7.408, 4.716, 14.813], [7.494, 8.736, 15.956], [3.678, 3.209, 17.264], [1.786, 5.971, 16.098], [2.777, 2.714, 18.987], [4.739, 7.072, 20.897], [10.282, 4.004, 13.681], [3.43, 9.612, 15.849], [10.413, 7.203, 12.068], [4.085, 1.405, 17.104], [9.586, 0.711, 14.587], [4.468, 9.689, 18.836], [7.965, 4.325, 16.471], [8.901, 7.985, 14.905], [4.469, 3.242, 12.758], [0.714, 10.382, 14.839], [5.149, 6.785, 15.974], [7.456, 2.013, 18.404], [3.519, 6.366, 15.596], [4.94, 3.875, 21.087], [2.536, 0.2, 20.792], [3.428, 10.316, 17.487], [4.705, 9.972, 14.247], [7.981, 7.262, 17.336], [2.007, 9.235, 14.82], [3.394, 4.865, 21.22], [8.819, 5.569, 17.495], [7.693, 6.948, 21.054], [5.29, 7.061, 17.688], [0.966, 5.145, 14.374], [9.806, 2.5, 14.291], [5.694, 8.538, 15.228], [7.911, 10.243, 14.828], [10.472, 10.164, 9.935]]}, "structure_after_r2SCAN": {"cell_angstrom": [10.5, 10.5, 30.0], "elements": "O O Si O Si O Si O O O O Si O Si O O Si O O O O O O Si O O O O Si O O O Si Si Si O O Si O O Si O Si O O Si Si O O Si O Si Si O Si Si O O O O O O O O O O O Si O O Si Si O O Hf Hf O O O Hf Hf O O O O Hf Hf O Hf O Hf Hf O O O O O O O Hf Hf O O O O O O O O O Hf Hf O O O Hf Hf O O Hf O Hf O O O O Hf O Hf Hf O Hf Hf O O O O O Hf O Hf O O O O O Al Ta Ta Ta O O Al O O O Ta O O O O O Al O O O O Al Ta O Al Al Ta O O O O O O O", "tags": "000011001110110101010000001100001000010110110011101011110100011001001010111221221112122122212111212211112111122112121222212221112221122212121221111111111111111111111111111111111111", "positions_angstrom": [[2.664, 7.051, 7.25], [5.564, 3.476, 7.721], [6.219, 0.589, 6.751], [2.446, 10.055, 8.661], [4.309, 4.202, 11.479], [8.197, 9.425, 11.023], [6.163, 3.412, 6.22], [1.375, 8.033, 5.217], [3.574, 9.782, 13.448], [6.744, 6.46, 9.734], [1.818, 7.768, 14.792], [8.824, 4.387, 7.038], [2.496, 4.539, 17.226], [5.284, 3.206, 14.232], [7.292, 1.156, 7.863], [2.73, 4.401, 11.399], [5.41, 6.345, 5.727], [4.134, 7.086, 9.589], [6.736, 7.254, 5.418], [8.603, 1.34, 10.258], [0.376, 8.959, 7.468], [8.032, 5.595, 7.718], [9.531, 3.603, 8.279], [0.558, 3.048, 8.301], [3.46, 4.846, 8.299], [6.916, 9.828, 6.016], [5.061, 5.648, 11.573], [0.855, 5.528, 10.009], [0.179, 8.973, 5.87], [4.008, 6.889, 5.033], [3.392, 2.081, 8.321], [5.607, 4.732, 5.403], [1.229, 4.21, 10.862], [7.649, 8.38, 6.208], [3.836, 6.4, 8.177], [9.908, 4.815, 5.898], [5.872, 1.86, 5.754], [9.431, 0.046, 11.044], [5.21, 6.528, 7.325], [1.254, 8.003, 9.762], [9.518, 2.123, 17.777], [7.77, 8.082, 7.819], [5.42, 6.841, 10.558], [9.298, 7.032, 9.669], [9.162, 8.438, 5.571], [3.307, 0.58, 7.699], [7.992, 6.796, 8.788], [9.881, 0.367, 12.502], [0.21, 3.998, 12.019], [0.934, 4.253, 5.792], [10.656, 6.113, 16.299], [4.21, 3.451, 8.585], [7.346, 0.923, 9.428], [6.289, 10.203, 12.784], [1.008, 9.34, 8.925], [6.61, 9.573, 11.378], [0.987, 2.714, 5.171], [4.761, 3.427, 10.113], [1.383, 4.032, 7.322], [1.86, 5.415, 5.159], [4.829, 0.07, 7.447], [1.161, 2.981, 9.774], [6.165, 0.151, 10.135], [2.594, 0.757, 6.244], [7.766, 3.491, 6.239], [4.231, 3.7, 15.352], [0.278, 0.039, 5.363], [2.464, 6.873, 5.629], [5.747, 8.238, 11.275], [0.528, 1.597, 7.552], [0.231, 6.946, 10.448], [1.073, 1.298, 6.022], [3.019, 3.785, 21.306], [2.303, 10.834, 17.882], [9.393, 5.594, 20.864], [3.142, 9.123, 24.515], [1.671, 9.126, 23.122], [2.635, 8.834, 20.013], [9.642, 9.134, 22.914], [3.143, 2.121, 24.514], [9.194, 9.193, 20.833], [10.679, 10.734, 21.359], [10.887, 7.199, 21.302], [1.996, 0.375, 24.936], [2.091, 7.24, 17.55], [3.142, 5.619, 24.512], [11.059, 3.873, 23.399], [8.381, 3.661, 20.807], [8.396, 5.625, 24.499], [4.44, 7.372, 24.885], [5.805, 7.374, 23.409], [4.18, 2.154, 20.812], [4.439, 0.372, 24.89], [5.798, 2.052, 19.576], [9.236, 5.362, 13.97], [5.566, 0.376, 21.351], [9.642, 2.124, 22.917], [6.665, 3.981, 14.281], [1.674, 5.622, 23.116], [5.803, 0.374, 23.412], [1.46, 7.383, 19.494], [2.805, 5.891, 20.036], [10.035, 1.036, 18.86], [7.392, 9.081, 19.736], [4.388, 9.128, 22.929], [5.615, 4.373, 17.925], [7.935, 5.531, 19.171], [10.638, 5.741, 19.164], [7.076, 6.754, 15.335], [6.918, 9.125, 23.116], [5.806, 3.873, 23.409], [1.402, 10.65, 19.551], [10.827, 4.077, 21.256], [6.92, 2.122, 23.122], [9.726, 1.463, 16.351], [11.061, 7.374, 23.398], [6.778, 7.262, 19.427], [9.693, 7.377, 24.867], [7.25, 0.372, 24.934], [8.395, 9.125, 24.501], [9.646, 5.626, 22.914], [6.955, 0.42, 19.015], [1.995, 3.874, 24.936], [9.691, 0.376, 24.877], [4.392, 2.12, 22.928], [10.19, 3.587, 18.126], [1.695, 4.025, 19.61], [10.56, 8.959, 19.373], [8.397, 2.123, 24.505], [11.057, 0.376, 23.402], [4.44, 3.869, 24.885], [4.408, 9.37, 20.726], [9.766, 2.081, 20.794], [6.92, 5.625, 23.115], [7.251, 3.877, 24.93], [1.998, 7.371, 24.93], [7.628, 9.982, 17.323], [9.69, 3.875, 24.87], [10.6, 6.942, 14.015], [4.392, 5.62, 22.929], [6.876, 3.699, 19.435], [1.674, 2.125, 23.12], [7.252, 7.376, 24.929], [8.272, 0.629, 20.639], [5.393, 1.583, 14.474], [1.204, 2.166, 20.075], [7.749, 5.157, 14.918], [7.937, 8.697, 15.991], [4.187, 3.412, 17.275], [2.256, 6.111, 16.083], [3.364, 2.961, 18.986], [5.319, 7.39, 20.912], [10.537, 4.136, 13.713], [3.769, 9.86, 15.88], [10.607, 7.216, 12.024], [4.73, 1.642, 17.095], [9.877, 0.784, 14.55], [4.996, 10.007, 18.815], [8.297, 4.584, 16.488], [9.46, 8.164, 14.975], [4.681, 3.303, 12.731], [1.027, 10.471, 14.759], [5.527, 7.188, 16.078], [7.925, 2.255, 18.279], [4.041, 6.462, 15.627], [5.544, 4.258, 21.001], [3.08, 0.54, 20.797], [3.943, 10.611, 17.483], [5.114, 10.262, 14.324], [8.586, 7.394, 17.461], [2.402, 9.428, 14.797], [4.016, 5.264, 21.175], [9.384, 5.637, 17.534], [8.305, 7.278, 21.027], [5.774, 7.391, 17.77], [1.346, 5.206, 14.37], [10.017, 2.567, 14.103], [6.008, 8.863, 15.346], [8.257, 10.304, 14.829], [10.494, 10.207, 9.868]]}, "run_times": ["melt and quench of 2 cells with the learned potential PET-MAD, 64 runs (180 atoms): 3,320 to 6,117 s each on 4 vCPUs (AMD EPYC, Intel Xeon).", "r²SCAN relaxation, 128 runs (180 atoms): 128 to 906 s each on 16 vCPUs (AMD EPYC, Intel Xeon).", "HSE06 single point, 4 runs (180 atoms): 454 to 671 s each on 16 vCPUs (AMD EPYC)."]}